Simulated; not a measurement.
{"series": "BHBr* → BH* + Br*, on the clean faces of conductors", "what_changes": "the face", "about": "These values are gathered from the members' own records, and the series may have further members that aren't given here. A pair of members is compared in the methods that have both. The methods disagree on it if two put it in opposite orders, each by more than any stated margin, and it's otherwise too close to tell if one is within that margin. Signs are counted likewise. A percentage is null where the mean size is within the margin. Agreement between methods doesn't show that they're right.", "quantities": [{"quantity": "the reaction's energy, in eV", "methods_and_checks": ["Plane-wave PAW DFT. rev-vdW-DF2 made the structures and vibrations, from starts that learned potentials proposed, and r²SCAN+rVV10, optB88-vdW and RPBE are single points on those structures. optB88-vdW is close kin to rev-vdW-DF2, so their agreement shows little, and RPBE has no dispersion, so it binds large fragments too weakly. A star marks what is adsorbed. Each fragment is alone in its cell on a clean face, where a film that grows is crowded and rough. Energies are electronic, with no zero-point energy unless they say so. Against 9 binding energies of H, O and small molecules on Ru, Rh and Ir, derived from measurements, the mean absolute error was 0.33 eV (29% of the mean size) in rev-vdW-DF2, 0.49 (43%) in r²SCAN+rVV10, 0.33 (29%) in optB88-vdW and 0.29 (25%) in RPBE. In rev-vdW-DF2, all of them were too strong. RPBE's error is mostly that of NH₃ and two alkanes, which it binds too weakly or not at all. In rev-vdW-DF2, 7 differences between them of over 0.2 eV (0.61 on average) were 25% off, and 100% had the right sign. So rev-vdW-DF2 missed our pass mark (0.2 eV and 25%, with differences under 50% off and 85% right in sign). Trends between faces are barely tested. No measured case had a halogen, a precursor or a large ligand, or was on Mo or a compound."], "members": [{"member": "Mo(110)", "rev-vdW-DF2": -0.93, "r²SCAN+rVV10": -1.05, "optB88-vdW": -0.93, "RPBE": -0.79}, {"member": "Mo(321)", "rev-vdW-DF2": -1.68, "r²SCAN+rVV10": -1.88, "optB88-vdW": -1.69, "RPBE": -1.84}, {"member": "W(110)", "rev-vdW-DF2": -0.92, "r²SCAN+rVV10": -1.02, "optB88-vdW": -0.93, "RPBE": -0.81}], "agreement": {"margin": 0.05, "all methods but RPBE": {"on_each_member's_sign": {"agree": 3, "disagree": 0}, "on_each_pair's_order": {"agree": 2, "disagree": 0, "too_close_to_tell": 1}}, "all methods": {"on_each_member's_sign": {"agree": 3, "disagree": 0}, "on_each_pair's_order": {"agree": 2, "disagree": 0, "too_close_to_tell": 1}}, "r²SCAN+rVV10 against rev-vdW-DF2": {"on_each_member's_sign": {"agree": 3, "disagree": 0}, "on_each_pair's_order": {"agree": 2, "disagree": 0, "too_close_to_tell": 1}, "mean_difference": -0.14, "mean_absolute_difference_as_percent_of_the_mean_size": 11.9, "mean_absolute_difference_in_changes_between_members_as_percent_of_their_mean_size": 13.2}, "optB88-vdW against rev-vdW-DF2": {"on_each_member's_sign": {"agree": 3, "disagree": 0}, "on_each_pair's_order": {"agree": 2, "disagree": 0, "too_close_to_tell": 1}, "mean_difference": -0.00667, "mean_absolute_difference_as_percent_of_the_mean_size": 0.6, "mean_absolute_difference_in_changes_between_members_as_percent_of_their_mean_size": 1.3}, "RPBE against rev-vdW-DF2": {"on_each_member's_sign": {"agree": 3, "disagree": 0}, "on_each_pair's_order": {"agree": 2, "disagree": 0, "too_close_to_tell": 1}, "mean_difference": 0.03, "mean_absolute_difference_as_percent_of_the_mean_size": 11.6, "mean_absolute_difference_in_changes_between_members_as_percent_of_their_mean_size": 39.5}}}, {"quantity": "the barrier, as the rise from the reactants to the highest of them, the top and the products, in eV", "methods_and_checks": ["Plane-wave PAW DFT. rev-vdW-DF2 made the structures and vibrations, from starts that learned potentials proposed, and r²SCAN+rVV10, optB88-vdW and RPBE are single points on those structures. optB88-vdW is close kin to rev-vdW-DF2, so their agreement shows little, and RPBE has no dispersion, so it binds large fragments too weakly. A star marks what is adsorbed. Each fragment is alone in its cell on a clean face, where a film that grows is crowded and rough. Energies are electronic, with no zero-point energy unless they say so. Against 15 barriers of small molecules on Ru, Rh, Ir and NiAl, derived from measurements (three are those of functionals that match molecular beams, one of them RPBE), the mean absolute error was 0.41 eV (46% of the mean size) in rev-vdW-DF2, 0.50 (55%) in r²SCAN+rVV10, 0.35 (39%) in optB88-vdW and 0.16 (18%) in RPBE. On average rev-vdW-DF2 put the 7 from the gas 0.56 eV (77%) too low, the 5 splittings on the surface 0.29 eV (31%) too low and the 3 recombinations 0.28 eV (22%) too high. In rev-vdW-DF2, 29 differences between them of over 0.2 eV (0.87 on average) were 58% off, and 86% had the right sign. So rev-vdW-DF2 missed our pass mark (0.2 eV and 25%, with differences under 50% off and 85% right in sign). RPBE met it. Trends between faces are barely tested. No measured case had a halogen, a precursor or a large ligand, or was on Mo or a silicide."], "members": [{"member": "Mo(110)", "rev-vdW-DF2": 0.1, "r²SCAN+rVV10": 0.07, "optB88-vdW": 0.12, "RPBE": 0.2}, {"member": "Mo(321)", "rev-vdW-DF2": 0.1, "r²SCAN+rVV10": 0.03, "optB88-vdW": 0.11, "RPBE": 0.0}, {"member": "W(110)", "rev-vdW-DF2": 0.2, "r²SCAN+rVV10": 0.17, "optB88-vdW": 0.23, "RPBE": 0.32}], "agreement": {"margin": 0.05, "all methods but RPBE": {"on_each_member's_sign": {"agree": 2, "disagree": 0, "too_close_to_tell": 1}, "on_each_pair's_order": {"agree": 2, "disagree": 0, "too_close_to_tell": 1}}, "all methods": {"on_each_member's_sign": {"agree": 2, "disagree": 0, "too_close_to_tell": 1}, "on_each_pair's_order": {"agree": 2, "disagree": 0, "too_close_to_tell": 1}}, "r²SCAN+rVV10 against rev-vdW-DF2": {"on_each_member's_sign": {"agree": 2, "disagree": 0, "too_close_to_tell": 1}, "on_each_pair's_order": {"agree": 2, "disagree": 0, "too_close_to_tell": 1}, "mean_difference": -0.0433, "mean_absolute_difference_as_percent_of_the_mean_size": 32.5, "mean_absolute_difference_in_changes_between_members_as_percent_of_their_mean_size": 40.0}, "optB88-vdW against rev-vdW-DF2": {"on_each_member's_sign": {"agree": 3, "disagree": 0}, "on_each_pair's_order": {"agree": 2, "disagree": 0, "too_close_to_tell": 1}, "mean_difference": 0.02, "mean_absolute_difference_as_percent_of_the_mean_size": 15.0, "mean_absolute_difference_in_changes_between_members_as_percent_of_their_mean_size": 20.0}, "RPBE against rev-vdW-DF2": {"on_each_member's_sign": {"agree": 2, "disagree": 0, "too_close_to_tell": 1}, "on_each_pair's_order": {"agree": 2, "disagree": 0, "too_close_to_tell": 1}, "mean_difference": 0.04, "mean_absolute_difference_as_percent_of_the_mean_size": 80.0, "mean_absolute_difference_in_changes_between_members_as_percent_of_their_mean_size": 220.0}}}]}